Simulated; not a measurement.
{"formula": "CoNi3Si8", "space_group": "Pm-3m", "property": "vacancy", "of": {"defect": "Co vacancy", "charge": 0}, "method": {"name": "r²SCAN supercell, relaxed in a fixed cell", "program": "dft", "known_error": "In 25 pure metals the vacancy's energy was 0.3 eV from the measured one on average and up to 1.1 eV off; no alloy or metallic compound was checked, and of magnetic compounds only two oxides, whose O vacancies were 0.3 and 0.9 eV too high."}, "notes": ["It is in a supercell of 48 atoms that repeats every 9.3 Å.", "In the compound the chemical potential of Co is at most its element's, and wherever it is lower, the vacancy costs less by as much."], "values": {"formation_energy_with_its_atom_put_in_its_element_eV": 3.51, "the_same_with_no_atom_moved_eV": 3.86, "element_as": "ferromagnetic fcc Co (space group Fm-3m, lower in r²SCAN than its usual form)", "change_of_net_moment_muB": 0.0}, "structure": {"cell": {"a": 5.351}, "sites": [["Co", "1a", 0, 0, 0], ["Ni", "3c", 0, 0.5, 0.5], ["Si", "8g", 0.2481, 0.2481, 0.2481]], "relaxed_in": "r²SCAN", "starting_structure": "an ordered model of a disordered alloy, made by putting other elements into a structure from the Materials Project or the Crystallography Open Database and relaxing it with the learned potential PET-OMat"}, "ground_state": {"method": "r²SCAN", "program": "dft", "energy_above_hull_meV_per_atom": 0, "magnetic_order": "none"}, "notes_on_the_results": {"notes": ["Relaxing moves the nearest atoms: 8 Si by 0.10 Å inwards on average.", "A learned potential (PET-OMat) gave DFT its first guess, and found no other low minimum by pushing the atoms around this vacancy."]}, "run_times": {"this_property": ["The learned potential PET-OMat, relaxations of a supercell with a vacancy (47 atoms, 1 defect position): 18 s on 16 vCPUs (AMD EPYC).", "r²SCAN relaxation in a fixed cell, 2 runs (3×3×3 k-mesh, 4 steps): 13 s (47 atoms) and 13 s (48 atoms) on 16 vCPUs (AMD EPYC).", "r²SCAN single point, 3 runs (47 atoms): from 13 s (3×3×3 k-mesh, spin-polarised) to 27 s (7×7×7 k-mesh) on 16 vCPUs, summing to 54 s.", "r²SCAN single point, 3 runs: from 6 s (12 atoms, 108 k-points) to 12 s (47 atoms, 3×3×3 k-mesh) on 4 vCPUs (AMD EPYC), summing to 28 s.", "Together these used 28 vCPU-minutes.", "Its runs, timed or not, include those on the perfect crystal, but not any shared ones behind its element's energy."]}}